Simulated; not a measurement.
{"formula": "BaPdAu11", "space_group": "C2/m", "property": "electric field gradients and quadrupole couplings", "method": {"name": "r²SCAN", "program": "our DFT code", "known_error": "These runs use's own PAW data, which differ from the ground state's."}, "notes": ["The gradients are for atoms at rest. Vzz is the tensor's principal value of largest size. A coupling is the size of eQVzz/h, for the isotope's tabulated quadrupole moment Q (Stone, IAEA, INDC(NDS)-0833, 2021). A site's number counts its element's sites in the structure's order.", "Spin–orbit coupling is left out, which can move the gradients at and beside Au. In our tests it moved some heavy elements' by next to nothing, and Bi's in Bi₂Se₃ by over half."], "caution": "Some of these results are doubtful; see the notes after them.", "structure": {"cell": {"a": 5.706, "b": 13.435, "c": 7.137, "beta": 112}, "sites": [["Ba", "2a", 0, 0, 0], ["Pd", "2c", 0, 0, 0.5], ["Au", "2d", 0, 0.5, 0.5], ["Au", "4e", 0.25, 0.25, 0], ["Au", "8j", 0.1093, 0.3904, 0.2211], ["Au", "8j", 0.1515, 0.174, 0.3557]], "relaxed_in": "r²SCAN", "starting_structure": "a calculated one from the Alexandria database"}, "values": {"sites": {"Ba": {"Vzz_1e21_V_per_m2": -1.16, "asymmetry": 0.39, "isotope": "137Ba", "quadrupole_coupling_size_MHz": 6.63, "highest_NQR_line_MHz": 3.4}, "Pd": {"Vzz_1e21_V_per_m2": 5.54, "asymmetry": 0.54, "isotope": "105Pd", "quadrupole_coupling_size_MHz": 88.5, "highest_NQR_line_MHz": 25.2}, "Au1": {"Vzz_1e21_V_per_m2": -23.2, "asymmetry": 0.7, "Vzz_axis": "at 41° to its shortest bond (to Au)", "isotope": "197Au", "quadrupole_coupling_size_MHz": 306, "highest_NQR_line_MHz": 165}, "Au2": {"Vzz_1e21_V_per_m2": 18.2, "asymmetry": 0.89, "Vzz_axis": "at 72° to its shortest bond (to Au)", "isotope": "197Au", "quadrupole_coupling_size_MHz": 241, "highest_NQR_line_MHz": 136}, "Au3": {"Vzz_1e21_V_per_m2": -22.5, "asymmetry": 0.26, "Vzz_axis": "at 31° to its shortest bond (to Au)", "isotope": "197Au", "quadrupole_coupling_size_MHz": 297, "highest_NQR_line_MHz": 150}, "Au4": {"Vzz_1e21_V_per_m2": -12.3, "asymmetry": 0.74, "Vzz_axis": "at 31° to its shortest bond (to Pd)", "isotope": "197Au", "quadrupole_coupling_size_MHz": 162, "highest_NQR_line_MHz": 88.4}}}, "ground_state": {"method": "r²SCAN", "program": "our DFT code", "energy_above_hull_meV_per_atom": 11, "magnetic_order": "none"}, "notes_on_the_results": {"notes": ["By Löwdin's projections in our DFT code, Au1's d orbitals hold 9.73 electrons, and dxy + dx²−y² − (dxz + dyz)/2 − dz² is +0.04, with z along the axis of Vzz; Au2's d orbitals hold 9.73 electrons, and dxy + dx²−y² − (dxz + dyz)/2 − dz² is −0.01, with z along the axis of Vzz; Au3's d orbitals hold 9.75 electrons, and dxy + dx²−y² − (dxz + dyz)/2 − dz² is +0.04, with z along the axis of Vzz. These counts move charge from anions to cations, so they compare only between sites with like neighbours, and to about 0.03 electron. A positive imbalance makes Vzz more positive, but uneven p orbitals, which aren't counted, often outweigh it.", "The gradient at Pd is what is left of large parts that cancel. In our repeats of gradients over 0.3 × 10²¹ V/m² that passed our other checks, our DFT code's and VASP's sizes differed by over a quarter at 3 of 36 sites of Pd.", "The gradient at Au1, Au2, Au3 and Au4 is less sure than the known error says. Those of linear gold(I) were 11 to 38% too small, and those of square-planar gold(III) up to 1.9 mm/s off, most of all where the measured one is near zero.", "At Ba and Pd, a coarser mesh of k-points may change the gradient by up to a quarter, or by 0.04 × 10²¹ V/m² where it is small.", "Where the asymmetry is near 1, Vzz's sign and axis say little."]}, "run_times": {"this_property": ["Our DFT code, r²SCAN single point with electric field gradients (13 atoms, 864 k-points): 73 s on 16 vCPUs (Intel Xeon).", "Our DFT code, r²SCAN single point with electric field gradients on a coarser k-mesh as a check (13 atoms, 420 k-points): 80 s on 4 vCPUs (Intel Xeon).", "Our DFT code, r²SCAN single point (13 atoms, 420 k-points): 35 s on 16 vCPUs (AMD EPYC).", "Together these used 34 vCPU-minutes."]}}